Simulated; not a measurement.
{"formula": "ZrRh", "space_group": "Pnma", "property": "dilute substitutional solute", "of": {"solute": "Si"}, "method": {"name": "r²SCAN supercell, relaxed in a fixed cell and corrected for its strain", "program": "dft", "known_error": "In pure non-magnetic metals, plain r²SCAN missed 22 measured heats of solution by 0.13 eV on average and up to 0.5, 32 changes of volume by 0.6 Å³ and up to 3.8, with transition metals' the worst, and 18 bindings with a vacancy by 0.07 eV and up to 0.2, and all three heats at saturation were 0.3 to 0.7 eV too high; no compound was checked."}, "notes": ["One atom of Si took the place of one of Rh or Zr in a supercell of 64 atoms that repeats every 10.9 Å, and the atoms were relaxed in the fixed cell. Each of two unlike sites was calculated."], "values": {"replaces": "Rh", "heat_of_solution_from_its_element_eV": -1.01, "chemical_potential_of_the_replaced_atom_for_that_heat_from_its_element_eV": -1.72, "heat_of_solution_at_saturation_eV": 1.09, "change_of_volume_Å3_per_solute_atom": 0.7}, "structure": {"cell": {"a": 6.147, "b": 4.475, "c": 5.261}, "sites": [["Zr", "4c", 0.1764, 0.25, 0.1409], ["Rh", "4c", 0.0467, 0.25, 0.67]], "relaxed_in": "r²SCAN", "starting_structure": "a calculated one from the Materials Project"}, "ground_state": {"method": "r²SCAN", "program": "dft", "energy_above_hull_meV_per_atom": 0, "magnetic_order": "none"}, "notes_on_the_results": {"notes": ["Its heat of solution on Rh is −1.01 eV, counted from Si (space group Fd-3m), so dissolving it gives off heat. That is for the growth of the host that favours the solute most, with a chemical potential, counted from the element at 0 K, of −1.72 eV for Rh, in equilibrium with solid Zr₇Rh₃ from Alexandria. The heat would be 0.21 eV on Zr, in the growth that favours each. So those differences needn't be site preferences. The Si prefers the site of Rh to that of Zr by 2.04 eV where the host is grown poorest in Rh, and the site of Rh to that of Zr by 0.40 eV where it is poorest in Zr. At saturation the heat on Rh is 1.09 eV, with chemical potentials, counted from the elements at 0 K, of −1.73 eV for Si and −1.35 eV for Rh, in equilibrium with solid ZrRhSi (structure by analogy) and solid Zr₃Si₂ from the Materials Project. That heat depends on how stable solid ZrRhSi really is, for which only a predicted structure was used. The higher the heat at saturation, the less dissolves.", "With the Si on Rh, relaxing moves the nearest atoms: 7 Zr by between 0.01 Å inwards and 0.09 Å outwards; 2 Rh by 0.13 Å inwards. The Si ends 0.13 Å off the site, and as nearest neighbours has 3 Rh at 2.71 to 3.21 Å and 7 Zr at 2.72 to 2.85 Å. By the cell's stress and the host's bulk modulus, each atom of Si would swell the crystal by 0.7 Å³, or 4% of a mean atom's volume. This state has no moments, and no run started with one on the solute.", "On Zr the Si would change the volume by −9.2 Å³, and has 7 Rh at 2.52 to 2.86 Å.", "No site between the atoms was calculated. Each cell was relaxed again after the Si had been pushed 0.3 Å off its place, so that no symmetry could hold it. That gained no more than 0.02 eV. A lower form may still have been missed. Zero-point motion and the entropy of vibrations are left out."]}, "run_times": {"this_property": ["Choice of a supercell: 2 s on 16 vCPUs (AMD EPYC).", "r²SCAN single point, 7 runs: from 13 s (8 atoms, 1,512 k-points) to 4.3 min (64 atoms, 189 k-points) on 16 vCPUs (AMD EPYC), summing to 12 min.", "r²SCAN relaxation in a fixed cell, 6 runs (64 atoms, 16 k-points): from 54 s (4 steps) to 1.9 min (7 steps) on 16 vCPUs (AMD EPYC), summing to 7.6 min.", "Together these used 5.1 vCPU-hours.", "Its runs, timed or not, include those on the perfect crystal, but not any shared ones behind its elements' energies and its competing phases."]}}